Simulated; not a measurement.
{"material": "HfO2 with In on 6.25% of the cation sites and compensating vacancies on 1.56% of the O sites, as a (001) film at 0% biaxial strain", "series": ["HfO2 with 2 X on cation sites and 1 anion vacancy, in a cell of 32 formula units, as a (001) film at 0% strain: the element X changes", "Fluorite oxides with 2 In on cation sites and 1 anion vacancy, in a cell of 32 formula units, as a (001) film at 0% strain: the host changes", "HfO2 with 2 In on cation sites and 1 anion vacancy, in a cell of 32 formula units, as a (001) film: the strain changes"], "method": "Plane-wave PAW DFT in our DFT code, with static nuclei, in a neutral periodic cell of 32 formula units, Hf30In2O63. Structures were searched with the learned potential PET-MAD, which also proposed the steps, and relaxed on r²SCAN+rVV10's forces at the k-point (¼, ¼, ¼). Values in r²SCAN, PBEsol and LDA are each relaxed again in that functional, on its own lattice, and HSE06's are single points on the r²SCAN+rVV10 structures. Energies, gaps and charges are taken on four k-points that include Γ, after a search for lower electronic states, which also tries spin in the main method, and in the others if the gap is narrow. A gap is between the last filled and the first empty level there, a defect's included. The smooth cutoff is centred at 570 eV, or 510 eV in HSE06. The film is a bulk cell with no surfaces, whose plane is held at this strain from the same composition's stress-free polar phase (positive is tensile). It can stretch and shear out of that plane. The polar phase's long axis is a, its polar and spacer layers alternate along b, and its polar axis is c. Space groups are those of the pure oxides. Each phase was tested for a plateau by relaxing its atoms further, towards 0.001 eV/Å, and then its cell if they moved, and any fall of over 0.5 meV per formula unit was kept. The cations are in one fixed quasi-random arrangement. Coordinations are Hoppe's effective ones, with their weighted bond lengths. PET-MAD tried each compensating vacancy or guest anion on each site in turn, separately in each stress-free phase. The search for the tetragonal phase leans against forms in which Hf and Zr lose their eighth bond, and of two searches for a sevenfold phase, one that keeps it whole is preferred to one that half collapses. Each rival phase is clamped to the same plane, in the lowest of the orientations that fit it best. The polar phase has the film's named orientation, and is listed again in its own lowest one, which is the fair match for its rivals. Lattices are in the first one's axes. The orientations that are tried follow the pure phase's shape and symmetry, so with dopants or vacancies an untried one can lie lower. The other methods keep the main one's orientations, which needn't be their lowest, as the functionals differ in how far they favour a denser one. A phase that wasn't found may last in an orientation that fits less well. Two cells' levels are lined up by the mean electrostatic potential at their O atoms. There is no vibrational, surface or interface energy.", "known_errors": ["The checks against measurements give mean differences, for r²SCAN+rVV10 unless another method is named. Our marks were set beforehand. A value's is in brackets, and changes between compositions or stresses have to be within 50% of their size, with 80% going the right way.", "The polar phase's lattice constants, against measured ones of HfO2 with Ce, Y or Zr and of ZrO2: 0.6% off on 16 values (mark 1%). This met our marks.", "The HSE06 gap, against a film of Hf0.5Zr0.5O2: 6% too high on 1 value (mark 10%). This met our marks.", "The tetragonal phase's energy over the monoclinic's at 0 K, against the heats of that change in hot HfO2 and ZrO2: 28% too high on 2 values (mark 30%); the change is 98% off. This missed our marks.", "Whether the dopants with which one lab found a high remanent polarisation (Y, La, Sr, Ba, Nd, Sm and Er) favour polar over monoclinic HfO2, at 6.25%, more than those with a low one (Al, Ga, In, Mg, Co and Ni): 42 of 42 pairs go the right way. This met our marks. The order within either group wasn't tested.", "Which way HfO2's phases move with more Y, Sr, Ba, Mg or Ce, against experiment: 5 of 6 go the right way. This met our marks. The wrong one is Mg's.", "Other dopants weren't checked, nor the effects of vacancies or strain.", "VASP's r²SCAN+rVV10 differs by 6% on 23 energies (of 36 meV per formula unit on average).", "In undoped crystals, on 33 energies (of 47 meV per formula unit on average), the differences from the RPA are 6% for r²SCAN+rVV10, 33% for r²SCAN, 13% for PBEsol, 35% for LDA and 50% for HSE06.", "A doped cell's stress-free phases are searched twice, the second time harder. So a lower form may remain.", "Another quasi-random arrangement of the dopants changed 84 energies between phases by 24% on average, and 28 meV per formula unit at most."], "doubts": ["Some of these results are doubtful; see the notes after them."], "energy_over_the_polar_phase_meV_per_formula_unit": {"monoclinic (P2₁/c)": {"r²SCAN+rVV10": -36.6, "r²SCAN": -50.6, "PBEsol": -50.4, "LDA": -40.9, "HSE06": -56.0, "methods_agree_on_the_sign": "yes"}, "antipolar orthorhombic (Pbca)": {"r²SCAN+rVV10": -15.2, "r²SCAN": -11.3, "PBEsol": -11.1, "LDA": -12.4, "HSE06": -8.7, "methods_agree_on_the_sign": "yes"}, "tetragonal (P4₂/nmc)": {"r²SCAN+rVV10": 53.7, "r²SCAN": 52.9, "PBEsol": 47.7, "LDA": 45.7, "HSE06": 47.6, "methods_agree_on_the_sign": "yes"}, "non-polar orthorhombic (Pbcn)": {"r²SCAN+rVV10": 89.5, "r²SCAN": 49.4, "PBEsol": 83.3, "HSE06": 21.2, "methods_agree_on_the_sign": "yes among these, but there is no value in LDA"}, "best-oriented polar": {"r²SCAN+rVV10": 0.0, "r²SCAN": 0.0, "PBEsol": 0.0, "LDA": 0.0, "HSE06": 0.0, "methods_agree_on_the_sign": "too close to tell"}}, "lowest_of_these": {"r²SCAN+rVV10": "monoclinic", "r²SCAN": "monoclinic", "PBEsol": "monoclinic", "LDA": "monoclinic", "HSE06": "monoclinic"}, "changes": {"from": "HfO2 with In on 6.25% of the cation sites and compensating vacancies on 1.56% of the O sites, stress-free", "the monoclinic (P2₁/c) phase's energy over that of the polar phase in the film's named orientation, in meV per formula unit": {"r²SCAN+rVV10": 6.0, "r²SCAN": 8.6, "PBEsol": 6.6, "LDA": 5.3, "HSE06": 11.6, "methods_agree_on_the_sign": "yes"}, "the antipolar orthorhombic (Pbca) phase's energy over that of the polar phase in the film's named orientation, in meV per formula unit": {"r²SCAN+rVV10": 0.3, "r²SCAN": 0.3, "PBEsol": 0.2, "LDA": 0.2, "HSE06": -1.3, "methods_agree_on_the_sign": "too close to tell"}, "the tetragonal (P4₂/nmc) phase's energy over that of the polar phase in the film's named orientation, in meV per formula unit": {"r²SCAN+rVV10": 3.9, "r²SCAN": 3.1, "PBEsol": 3.9, "LDA": 5.8, "HSE06": 2.7, "methods_agree_on_the_sign": "yes", "note": "In the other case the tetragonal cell has lost many of its eighth bonds."}, "the non-polar orthorhombic (Pbcn) phase's energy over that of the polar phase in the film's named orientation, in meV per formula unit": {"r²SCAN+rVV10": 12.9, "r²SCAN": 15.9, "PBEsol": 11.9, "HSE06": 11.0, "methods_agree_on_the_sign": "yes among these, but there is no value in LDA", "note": "The other case's record lists a doubt on this."}, "the polar phase's gap, in eV": {"r²SCAN+rVV10": 0.0, "r²SCAN": 0.0, "PBEsol": 0.01, "LDA": 0.01, "HSE06": 0.01, "methods_agree_on_the_sign": "too close to tell"}, "the polar phase's last filled and first empty levels, in eV": {"HSE06": [0.0, 0.0]}}, "phases": {"polar orthorhombic (Pca2₁)": {"search": "PET-MAD relaxed 17 starts, of which 17 kept this phase, and r²SCAN+rVV10 refined 1.", "r²SCAN+rVV10": {"a_b_c_A": [5.232, 5.028, 5.062], "angles_deg": [90.2, 89.9, 90.0], "volume_per_cation_site_A3": 33.29, "by_element": {"In": {"coordination": 6.1, "bond_A": 2.179, "bader_charge_e": 2.01}, "Hf": {"coordination": 6.7, "bond_A": 2.129, "bader_charge_e": 2.73}, "O": {"coordination": 3.4, "bond_A": 2.131, "bader_charge_e": -1.36}}, "mean_anion_shifts_from_fluorite_A": {"tetragonal_along_a": 0.337, "polar_along_c": 0.268, "antipolar_along_c": 0.27}, "mean_stress_in_the_plane_GPa": 0.0, "rms_shift_from_the_pure_phase_A": 0.09}, "r²SCAN": {"a_b_c_A": [5.248, 5.04, 5.077], "angles_deg": [90.2, 89.9, 90.0]}, "PBEsol": {"a_b_c_A": [5.231, 5.028, 5.061], "angles_deg": [90.2, 89.9, 90.0]}, "LDA": {"a_b_c_A": [5.184, 4.987, 5.017], "angles_deg": [90.2, 89.9, 90.0]}, "gap_eV": {"r²SCAN+rVV10": 3.94, "r²SCAN": 4.01, "PBEsol": 3.5, "LDA": 3.49, "HSE06": 5.08}, "lowest_sites_found": [{"what": "anion vacancy", "bonded_sites": ["Hf", "Hf", "In"], "nearest_dopant_A": 2.2}]}, "monoclinic (P2₁/c)": {"search": "PET-MAD relaxed 20 starts, of which 20 kept this phase, and r²SCAN+rVV10 refined 4.", "r²SCAN+rVV10": {"a_b_c_A": [5.232, 5.028, 5.259], "angles_deg": [98.7, 90.0, 90.0], "volume_per_cation_site_A3": 34.2, "by_element": {"In": {"coordination": 6.1, "bond_A": 2.17, "bader_charge_e": 2.0}, "Hf": {"coordination": 6.7, "bond_A": 2.123, "bader_charge_e": 2.72}, "O": {"coordination": 3.4, "bond_A": 2.125, "bader_charge_e": -1.36}}, "mean_stress_in_the_plane_GPa": -0.6}, "r²SCAN": {"a_b_c_A": [5.248, 5.04, 5.289], "angles_deg": [98.8, 90.0, 90.0]}, "PBEsol": {"a_b_c_A": [5.231, 5.028, 5.273], "angles_deg": [98.9, 90.0, 90.0]}, "LDA": {"a_b_c_A": [5.184, 4.987, 5.224], "angles_deg": [98.9, 90.0, 90.0]}, "gap_eV": {"r²SCAN+rVV10": 3.84, "r²SCAN": 3.9, "PBEsol": 3.38, "LDA": 3.37, "HSE06": 4.96}, "last_filled_and_first_empty_levels'_shifts_from_the_polar_phase_eV": {"HSE06": [-0.05, -0.17]}, "lowest_sites_found": [{"what": "anion vacancy", "bonded_sites": ["Hf", "Hf", "In"], "nearest_dopant_A": 2.1}]}, "antipolar orthorhombic (Pbca)": {"search": "PET-MAD relaxed 18 starts, of which 18 kept this phase, and r²SCAN+rVV10 refined 2.", "r²SCAN+rVV10": {"a_b_c_A": [5.232, 5.028, 5.042], "angles_deg": [90.3, 90.3, 90.0], "volume_per_cation_site_A3": 33.16, "by_element": {"In": {"coordination": 6.4, "bond_A": 2.185, "bader_charge_e": 2.02}, "Hf": {"coordination": 6.7, "bond_A": 2.131, "bader_charge_e": 2.73}, "O": {"coordination": 3.4, "bond_A": 2.133, "bader_charge_e": -1.36}}, "mean_stress_in_the_plane_GPa": 1.2}, "r²SCAN": {"a_b_c_A": [5.248, 5.04, 5.057], "angles_deg": [90.3, 90.3, 90.0]}, "PBEsol": {"a_b_c_A": [5.231, 5.028, 5.042], "angles_deg": [90.3, 90.3, 90.0]}, "LDA": {"a_b_c_A": [5.184, 4.987, 4.997], "angles_deg": [90.3, 90.3, 90.0]}, "gap_eV": {"r²SCAN+rVV10": 4.2, "r²SCAN": 4.26, "PBEsol": 3.71, "LDA": 3.7, "HSE06": 5.3}, "last_filled_and_first_empty_levels'_shifts_from_the_polar_phase_eV": {"HSE06": [-0.11, 0.11]}, "lowest_sites_found": [{"what": "anion vacancy", "bonded_sites": ["Hf", "Hf", "Hf", "In"], "nearest_dopant_A": 2.2}]}, "tetragonal (P4₂/nmc)": {"search": "PET-MAD relaxed 17 starts, of which 17 kept this phase, and r²SCAN+rVV10 refined 1.", "r²SCAN+rVV10": {"a_b_c_A": [5.232, 5.028, 5.077], "angles_deg": [90.2, 90.5, 90.0], "volume_per_cation_site_A3": 33.39, "by_element": {"In": {"coordination": 6.0, "bond_A": 2.183, "bader_charge_e": 1.99}, "Hf": {"coordination": 6.6, "bond_A": 2.132, "bader_charge_e": 2.73}, "O": {"coordination": 3.4, "bond_A": 2.135, "bader_charge_e": -1.36}}, "mean_stress_in_the_plane_GPa": 0.6, "rms_shift_from_the_pure_phase_A": 0.27, "share_of_Hf_and_Zr_with_eight_bonds_of_those_that_vacancies_allow": 0.53}, "r²SCAN": {"a_b_c_A": [5.248, 5.04, 5.093], "angles_deg": [90.2, 90.5, 90.0]}, "PBEsol": {"a_b_c_A": [5.231, 5.028, 5.078], "angles_deg": [90.2, 90.5, 90.0]}, "LDA": {"a_b_c_A": [5.184, 4.987, 5.031], "angles_deg": [90.2, 90.5, 90.0]}, "gap_eV": {"r²SCAN+rVV10": 4.07, "r²SCAN": 4.09, "PBEsol": 3.54, "LDA": 3.6, "HSE06": 5.17}, "last_filled_and_first_empty_levels'_shifts_from_the_polar_phase_eV": {"HSE06": [-0.05, 0.04]}, "lowest_sites_found": [{"what": "anion vacancy", "bonded_sites": ["Hf", "Hf", "Hf", "In"], "nearest_dopant_A": 2.1}]}, "non-polar orthorhombic (Pbcn)": {"search": "PET-MAD relaxed 17 starts, of which 17 kept this phase, and r²SCAN+rVV10 refined 1.", "r²SCAN+rVV10": {"a_b_c_A": [5.232, 5.028, 5.582], "angles_deg": [90.2, 91.1, 90.0], "volume_per_cation_site_A3": 36.71, "by_element": {"In": {"coordination": 5.4, "bond_A": 2.143, "bader_charge_e": 1.99}, "Hf": {"coordination": 5.8, "bond_A": 2.088, "bader_charge_e": 2.74}, "O": {"coordination": 2.9, "bond_A": 2.092, "bader_charge_e": -1.37}}, "mean_stress_in_the_plane_GPa": 4.3}, "r²SCAN": {"a_b_c_A": [5.248, 5.04, 5.626], "angles_deg": [90.3, 90.6, 90.0]}, "PBEsol": {"a_b_c_A": [5.231, 5.028, 5.592], "angles_deg": [90.3, 91.1, 90.0]}, "gap_eV": {"r²SCAN+rVV10": 3.64, "r²SCAN": 3.67, "PBEsol": 3.27, "HSE06": 4.8}, "last_filled_and_first_empty_levels'_shifts_from_the_polar_phase_eV": {"HSE06": [-0.26, -0.54]}, "lowest_sites_found": [{"what": "anion vacancy", "bonded_sites": ["Hf", "Hf", "In"], "nearest_dopant_A": 2.0}]}, "best-oriented polar": {"search": "PET-MAD relaxed 18 starts, of which 18 kept this phase, and r²SCAN+rVV10 refined 2.", "r²SCAN+rVV10": {"a_b_c_A": [5.232, 5.028, 5.062], "angles_deg": [90.2, 89.9, 90.0], "volume_per_cation_site_A3": 33.29, "by_element": {"In": {"coordination": 6.1, "bond_A": 2.179, "bader_charge_e": 2.01}, "Hf": {"coordination": 6.7, "bond_A": 2.129, "bader_charge_e": 2.73}, "O": {"coordination": 3.4, "bond_A": 2.131, "bader_charge_e": -1.36}}, "mean_stress_in_the_plane_GPa": 0.0}, "r²SCAN": {"a_b_c_A": [5.248, 5.04, 5.077], "angles_deg": [90.2, 89.9, 90.0]}, "PBEsol": {"a_b_c_A": [5.231, 5.028, 5.061], "angles_deg": [90.2, 89.9, 90.0]}, "LDA": {"a_b_c_A": [5.184, 4.987, 5.017], "angles_deg": [90.2, 89.9, 90.0]}, "gap_eV": {"r²SCAN+rVV10": 3.94, "r²SCAN": 4.01, "PBEsol": 3.5, "LDA": 3.49, "HSE06": 5.08}, "last_filled_and_first_empty_levels'_shifts_from_the_polar_phase_eV": {"HSE06": [0.0, 0.0]}}}, "r²SCAN+rVV10_structure_of_the_polar_phase": {"cell_A": [[10.464, 0.0, 0.0], [0.0, 10.056, 0.0], [0.018, -0.03, 10.125]], "fractional_positions": {"In": "0.0108 0.0121 0.9869; 0.2349 0.5028 0.2553", "Hf": "0.0165 0.0091 0.4982; 0.9849 0.2396 0.2483; 0.9831 0.2417 0.7495; 0.0174 0.5089 0.9992; 0.0165 0.5041 0.5059; 0.9740 0.7206 0.2587; 0.9848 0.7423 0.7492; 0.2514 0.0175 0.2576; 0.2340 0.0099 0.7513; 0.2660 0.2412 0.0021; 0.2681 0.2440 0.5049; 0.2339 0.5093 0.7503; 0.2626 0.7415 0.9989; 0.2639 0.7403 0.4975; 0.5174 0.0079 0.9982; 0.5194 0.0090 0.5011; 0.4870 0.2445 0.2504; 0.4841 0.2424 0.7521; 0.5139 0.5127 0.9973; 0.5153 0.5106 0.4995; 0.4816 0.7412 0.2482; 0.4820 0.7426 0.7489; 0.7358 0.0096 0.2468; 0.7340 0.0099 0.7485; 0.7653 0.2436 0.9996; 0.7673 0.2416 0.4980; 0.7284 0.5058 0.2479; 0.7332 0.5092 0.7495; 0.7680 0.7417 0.9980; 0.7645 0.7430 0.5020", "O": "0.1333 0.1175 0.1291; 0.1213 0.1464 0.3752; 0.1331 0.1433 0.6237; 0.1212 0.1547 0.8719; 0.0652 0.4067 0.1749; 0.1835 0.4097 0.4476; 0.0644 0.4127 0.6871; 0.1863 0.4132 0.9348; 0.1163 0.6675 0.1233; 0.1132 0.6401 0.3800; 0.1340 0.6456 0.6263; 0.1171 0.6424 0.8735; 0.1745 0.9035 0.4109; 0.0678 0.9095 0.6741; 0.1826 0.9071 0.9243; 0.3905 0.1045 0.1270; 0.3733 0.1085 0.3795; 0.3854 0.1056 0.6273; 0.3672 0.1049 0.8776; 0.3143 0.3265 0.1846; 0.4349 0.3412 0.4314; 0.3158 0.3383 0.6852; 0.4321 0.3401 0.9328; 0.3825 0.6106 0.1213; 0.3687 0.6092 0.3757; 0.3820 0.6063 0.6240; 0.3670 0.6062 0.8727; 0.3090 0.8451 0.1764; 0.4285 0.8465 0.4246; 0.3169 0.8427 0.6743; 0.4322 0.8408 0.9277; 0.6348 0.1452 0.1249; 0.6203 0.1442 0.3744; 0.6345 0.1461 0.6249; 0.6150 0.1446 0.8752; 0.5628 0.4132 0.1782; 0.6823 0.4102 0.4295; 0.5648 0.4119 0.6815; 0.6819 0.4116 0.9298; 0.6322 0.6472 0.1244; 0.6156 0.6466 0.3738; 0.6324 0.6452 0.6246; 0.6167 0.6472 0.8737; 0.5712 0.9076 0.1781; 0.6838 0.9096 0.4278; 0.5674 0.9097 0.6782; 0.6849 0.9109 0.9294; 0.8833 0.1061 0.1230; 0.8697 0.1029 0.3728; 0.8835 0.1057 0.6219; 0.8604 0.1137 0.8682; 0.8139 0.3363 0.1839; 0.9348 0.3375 0.4289; 0.8167 0.3424 0.6763; 0.9323 0.3420 0.9303; 0.8751 0.5972 0.1263; 0.8640 0.6007 0.3759; 0.8825 0.6071 0.6252; 0.8663 0.6048 0.8749; 0.8367 0.8458 0.1761; 0.9317 0.8387 0.4275; 0.8168 0.8416 0.6776; 0.9310 0.8359 0.9246"}}, "notes_on_the_results": {"doubts": ["The cell that is listed as tetragonal is so only on average. It has distorted with the cell's own period, and only 53% of the Hf and Zr that could have eight bonds keep them. An undistorted tetragonal phase would lie higher.", "In LDA, the Pbcn phase relaxed to a structure nearer to the monoclinic phase. It ended 0.10 Å rms from the pure monoclinic phase, with 0 atoms over 0.7 Å from its sites, and 13% of the way to the tetragonal phase."]}, "run_times": ["one phase's search with PET-MAD, and its r²SCAN+rVV10 relaxations in our DFT code, 5 runs (95 atoms): 650 to 1,295 s each on 4 vCPUs (AMD EPYC).", "one phase's search with PET-MAD, and its r²SCAN+rVV10 relaxations in our DFT code, 5 runs (95 atoms): 725 to 2,362 s each on 8 vCPUs (AMD EPYC).", "tighter r²SCAN+rVV10 relaxations of the phases in our DFT code, 7 runs (95 atoms): 61 to 136 s each on 8 vCPUs (AMD EPYC 9755, Intel Xeon).", "one phase's r²SCAN+rVV10 relaxations in our DFT code as a clamped film, with starts and steps from PET-MAD, 6 runs (95 atoms): 185 to 670 s each on 8 vCPUs (AMD EPYC 9755, Intel Xeon).", "r²SCAN+rVV10 single points in our DFT code, with a search for lower electronic states and Bader charges (95 atoms): 2,164 s on 8 vCPUs (AMD EPYC 9755).", "the phases, bands and saddle relaxed again in r²SCAN, in our DFT code, with steps from PET-MAD (95 atoms): 5,559 s on 8 vCPUs (AMD EPYC 9755).", "tighter r²SCAN relaxations of the phases in our DFT code (95 atoms): 513 s on 8 vCPUs (AMD EPYC 9755).", "r²SCAN single points in our DFT code, with a search for lower electronic states (95 atoms): 1,120 s on 8 vCPUs (AMD EPYC 9755).", "the phases, bands and saddle relaxed again in PBEsol, in our DFT code, with steps from PET-MAD (95 atoms): 2,066 s on 8 vCPUs (AMD EPYC 9755).", "tighter PBEsol relaxations of the phases in our DFT code (95 atoms): 300 s on 8 vCPUs (AMD EPYC 9755).", "PBEsol single points in our DFT code, with a search for lower electronic states (95 atoms): 317 s on 8 vCPUs (AMD EPYC 9755).", "the phases, bands and saddle relaxed again in LDA, in our DFT code, with steps from PET-MAD (95 atoms): 1,911 s on 8 vCPUs (AMD EPYC 9755).", "tighter LDA relaxations of the phases in our DFT code (95 atoms): 223 s on 8 vCPUs (AMD EPYC 9755).", "LDA single points in our DFT code, with a search for lower electronic states (95 atoms): 240 s on 8 vCPUs (AMD EPYC 9755).", "HSE06 single points in our DFT code, with a search for lower electronic states (95 atoms): 100 s on one H100."]}